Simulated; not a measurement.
{"formula": "K4P2O7", "space_group": "P6_3/mmc", "property": "surface energy and band edges", "of": {"face": "(1 0 -1 0)", "termination": "half a plane of K, with 4 O at 0.98 Å beneath it as cut"}, "method": {"name": "r²SCAN on a slab, with HSE06 for the band edges that are marked so", "program": "dft", "known_error": "In our tests on ten faces, ionisation energies were on average 0.4 eV off in HSE06 and 0.8 in r²SCAN, and up to 1.1 and 1.7 too low (MgO), and seven faces' affinities 0.3 and 0.4 eV off on average, and up to 0.9 and 1.2; the surface energy is untested."}, "notes": ["The band edges are the crystal's own, and leave out the face's states in the gap.", "The cut leaves half of one plane on each side, and a face that ends in a whole plane can have very different values.", "The cut breaks 22.7 K–O (2.59 to 3.42 Å) bonds per nm², for the two new faces together.", "The slab is bare and stoichiometric. A learned potential (PET-OMat) chose its cut and starting positions, from which r²SCAN relaxed it, with its middle held. A reconstruction may have been missed.", "The remaining notes are on the crystal's structure and ground state.", "A real form can lie above another if it is made at high pressure or temperature. DFT can also misrank two forms, as r²SCAN puts rutile above anatase, and hcp Co above bcc.", "The gap in r²SCAN is typically 20 to 30% too narrow, by our tests."], "caution": "Some of these results are doubtful; see the notes after them.", "structure": {"cell": {"a": 5.917, "c": 14.882}, "sites": [["K", "2a", 0, 0, 0], ["K", "2b", 0, 0, 0.25], ["K", "4f", "1/3", "2/3", 0.5794], ["P", "4f", "1/3", "2/3", 0.1421], ["O", "2c", "1/3", "2/3", 0.25], ["O", "12k", 0.1909, 0.3818, 0.1136]], "relaxed_in": "r²SCAN", "starting_structure": "a measured one from the Crystallography Open Database", "slab": {"atoms": 78, "thickness_A": 15.4, "surface_cell": {"a": 5.92, "b": 14.88, "gamma": 90.0}}}, "values": {"surface_energy_J_per_m2": null, "ionisation_energy_eV": 4.31, "electron_affinity_eV": -0.11, "ionisation_energy_hse06_eV": 5.12, "electron_affinity_hse06_eV": -0.31, "filled_surface_states_above_valence_top_eV": 0.23, "tensile_surface_stress_averaged_over_directions_N_per_m": 0.7, "outer_atoms_move_out_from_slab_middle_A": {"K": {"least": -0.38, "greatest": 0.01}}}, "ground_state": {"method": "r²SCAN", "program": "dft", "energy_above_hull_meV_per_atom": 23, "magnetic_order": "none"}, "notes_on_the_results": {"notes": ["Relaxed in a learned potential, the crystal would itself distort in this face's cell. That may have lowered the surface energy by up to 0.07 J/m², so it isn't given as a value. The slab's free planes may have distorted too, so its other values are less sure.", "The slab's lowest empty level lies 0.6 eV below the crystal's conduction band. It isn't counted as a state of the face, since it is bound by under 0.7 eV, if at all, and so probably spreads into the vacuum.", "Another cut of this face, which the learned potential puts about as low or lower, wasn't calculated to the end or failed a check.", "The remaining notes are on the crystal's structure and ground state.", "The crystal lies 23 meV per atom above another structure of this formula, one built by analogy with a form of K₃LiP₂O₇, in space group C2."]}, "run_times": {"this_property": ["The learned potential PET-OMat, first guess at the structure, which DFT may not use (26 atoms): 8 s on 4 vCPUs (AMD EPYC).", "The learned potential PET-OMat, screening and relaxations of candidate slabs, 6 runs: from 11 s (at most 128 atoms) to 21 min (at most 128 atoms, 9 faces) on 16 vCPUs (AMD EPYC), summing to 55 min.", "r²SCAN relaxation in a fixed cell, 5 runs (cell with vacuum): from 33 s (52 atoms, 6 k-points, 4 steps) to 3.8 min (130 atoms, 2 k-points, 17 steps) on 16 vCPUs (AMD EPYC), summing to 7.0 min.", "r²SCAN single point, 16 runs: from 28 s (52 atoms, 8 k-points, cell with vacuum) to 16 min (182 atoms, 18 k-points, cell with vacuum) on 16 vCPUs (AMD EPYC), summing to 64 min.", "r²SCAN single point, 5 runs: from 21 s (26 atoms, 40 k-points) to 38 s (52 atoms, 3 k-points, cell with vacuum) on 4 vCPUs (AMD EPYC), summing to 2.5 min.", "r²SCAN single point with band energies, 2 runs (78 atoms, 8 k-points, bands at 18 k-points, cell with vacuum): 60 s to 1.8 min each on 16 vCPUs (AMD EPYC).", "r²SCAN single point with band energies (26 atoms, 32 k-points, bands at 1 k-point): 16 s on 4 vCPUs (AMD EPYC).", "HSE06 single point, 3 runs: from 15 s (26 atoms, 32 k-points) to 73 s (52 atoms, 3 k-points, cell with vacuum) on 16 vCPUs (AMD EPYC), summing to 2.3 min.", "Together these used 35 vCPU-hours.", "These runs were for 6 cuts of its faces together."]}}